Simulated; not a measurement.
{"formula": "AgCoSe4", "space_group": "P2/m", "property": "optical response and colour of a metal", "method": {"name": "r²SCAN", "program": "dft", "known_error": "In our tests on 21 metals, its reflectance near 633 nm missed the measured one by 4 percentage points in the median, but by 19 to 28 in copper, TiN and AuAl₂, and in an earlier test by 38 in VN."}, "notes": ["The spectrum is that of independent particles, without local fields or spin–orbit coupling. The free electrons' damping isn't calculated, but taken as 0.1 eV. The transitions between bands are smeared by 0.1 eV, and their lifetimes, which would smooth peaks and dips, are left out.", "The lowest plasmon is taken as the first energy at which ε₁ rises through zero with an ε₂ under 2, or under 5 if that zero is sharp. The strongest peak of energy loss can lie far higher. Over 8 eV ε₁ often grazes zero, so the plasmon can be many eV wide, and another zero could have counted. Its energy hasn't been tested against measurement.", "The remaining notes are on the crystal's structure and ground state.", "r²SCAN puts Cu's and Ag's filled d levels too high, so such a compound's gap is typically 0.6 to 1.1 eV too narrow, and can close."], "values": {"unscreened_plasma_energy_of_free_electrons_eV": 1.53, "least_unscreened_plasma_energy_over_polarisations_eV": 0.74, "polarisation_of_plasmon_and_onset": "in the direction in which the crystal conducts best", "lowest_plasmon_eV": 19.58, "interband_onset_eV": 0.36, "reflectance_percent": {"450 nm": 44, "550 nm": 46, "633 nm": 54, "650 nm": 55}, "permittivity_at_633_nm": {"ε1": -0.24, "ε2": 15}, "dip_in_reflectance": {"wavelength_nm": 520, "reflectance_percent": 43}, "interband_ε2": {"0.5 eV": 3.7, "0.75 eV": 15, "1 eV": 24, "1.25 eV": 25, "1.5 eV": 29, "2 eV": 14, "3 eV": 15, "5 eV": 3.2}, "plasmonic_quality_−ε1/ε2_at_633_nm": 0.02, "colour_CIELAB": {"L*": 74, "a*": 6, "b*": 3, "C*": 6}, "sunlight_absorbed_by_an_opaque_piece_percent": 50, "daylight_through_a_10_nm_film_percent": 32, "width_of_hyperbolic_range_eV": 0.0, "absorption_of_a_small_sphere_in_water_um2_per_um3": {"400 to 700 nm": 15, "700 to 1350 nm": 3.2}, "mean_interband_ε2_from_800_to_2500_nm": 21}, "structure": {"cell": {"a": 4.816, "b": 3.645, "c": 7.087, "beta": 93.54}, "sites": [["Co", "1a", 0, 0, 0], ["Ag", "1f", 0, 0.5, 0.5], ["Se", "2m", 0.2187, 0, 0.3086], ["Se", "2n", 0.2844, 0.5, 0.8996]], "relaxed_in": "r²SCAN", "starting_structure": "a guess, made by putting other elements into a known structure and scaling its cell"}, "ground_state": {"method": "r²SCAN", "program": "dft", "energy_above_hull_meV_per_atom": 49, "magnetic_order": "none"}, "notes_on_the_results": {"notes": ["A reflectance is a flat surface's at normal incidence, and the colour is that of its mirror reflection in daylight. They and ε are means over polarisations. The film is free-standing, and the sunlight is AM1.5G. The sphere is far smaller than the wavelength, and a value for a range is a mean over photon energy. The dip is the lowest clear local minimum from 390 to 750 nm, and its place is only rough.", "The crystal is so anisotropic that the film is calculated from the whole tensor of ε, and not from its mean. The film's value is the daylight that passes through flat grains which are much wider than the wavelength, averaged over all their orientations, for unpolarised light that falls face on. A single crystal 10 nm thick would pass 28 to 36%, depending on its orientation. A film whose grains are far smaller than its thickness would pass 33%, by Bruggeman's effective medium. We haven't tested either model of the grains against a measured film, and grains of a size between them can give a value outside both.", "The free electrons' plasma energy is 1.53 eV (1.8 along b, 1.7 at 43° from a and 0.7 at 46° from c). The plasmon is given for light polarised in the direction in which the crystal conducts best. That polarisation's ε₁ first rises through zero at 0.31 eV, but with an ε₂ of 11 that is too damped to count as a plasmon. The lowest zero that is sharp, or has little loss, is the plasmon at 19.58 eV.", "Up to 8 eV, the mean ε₂ of the transitions between bands has local peaks of 29 at 1.5 eV, 15 at 3.1 eV and 5.0 at 6.3 eV. For light polarised in the direction in which the crystal conducts best, the ε₂ of the transitions between bands first reaches 1 at 0.36 eV. A clear window, in which it stays under 1 just above the plasmon, is looked for only where the plasmon lies under 5 eV.", "At 633 nm, by axis, ε is −8.2 + 19i along b, −7.1 + 16i at 36° from c and 15 + 9.0i at 39° from a. Depending on the polarisation, the reflectance runs from 39 to 63%, a contrast of 24 points.", "The absorption of a small sphere of it in water has no strong, clear peak between 0.5 and 5 eV, but rises to 77 μm² per μm³ by 5 eV. The sphere's plasmon needs ε₁ near −3.5 and a small ε₂.", "From 1.58 eV to 3.76 eV, ε₁ is negative for one polarisation and positive for another, and that is the widest of several such stretches. But to count as hyperbolic it has to be larger in size than ε₂ in both, and no such range is 0.05 eV wide. Within that stretch it comes nearest at 1.96 eV, where ε is −7.1 + 16i at 36° from c and 15 + 9.0i at 39° from a."]}, "run_times": {"this_property": ["r²SCAN single point with independent-particle optics (6 atoms, 480 k-points, 240-point k-mesh for the optics, 92 bands, k·p interpolation between the k-points): 77 s on 4 vCPUs (AMD EPYC)."]}}